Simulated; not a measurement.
{"formula": "ScTe", "space_group": "P6_3/mmc", "property": "surface energy and work function", "of": {"face": "(1 0 -1 0)", "termination": "Te, with 2 Sc at 1.19 Å beneath it as cut"}, "method": {"name": "r²SCAN+rVV10 on a slab", "program": "dft", "known_error": "In our r²SCAN tests, work functions were 0.2 eV too low on average and up to 0.7 (37 faces of 16 crystals), and five elements' mean surface energies within 21% of measurement; compounds' are untested."}, "notes": ["The surface stress is rough: in our test on one face of a metal, it went from 0.8 to 1.9 N/m with the mesh and the thickness.", "The cut breaks 14.1 Sc–Te (2.94 Å) bonds per nm², for the two new faces together.", "The slab is bare and stoichiometric. A learned potential (PET-OMat) chose its cut and starting positions, from which r²SCAN+rVV10 relaxed it. A reconstruction may have been missed, and no other thickness was tried.", "The values leave out spin–orbit coupling."], "structure": {"cell": {"a": 4.116, "c": 6.901}, "sites": [["Sc", "2a", 0, 0, 0], ["Te", "2c", "1/3", "2/3", 0.25]], "relaxed_in": "r²SCAN+rVV10", "starting_structure": "a calculated one from the Materials Project", "slab": {"atoms": 16, "thickness_A": 14.3, "surface_cell": {"a": 4.12, "b": 6.9, "gamma": 90.0}}}, "values": {"surface_energy_J_per_m2": 0.81, "work_function_eV": 3.77, "tensile_surface_stress_averaged_over_directions_N_per_m": 0.9, "outer_atoms_move_out_from_slab_middle_A": {"Te": 0.08}}, "ground_state": {"method": "r²SCAN+rVV10", "program": "dft", "energy_above_hull_meV_per_atom": 0, "magnetic_order": "none"}, "notes_on_the_results": {"notes": ["The remaining notes are on the crystal's structure and ground state.", "Another structure of this formula, a measured one (COD 2018282) in space group P6_3/mmc too but with its atoms arranged differently, lies 17 meV per atom above the crystal."]}, "run_times": {"this_property": ["The learned potential PET-OMat, screening and relaxations of candidate slabs, 3 runs (at most 112 atoms): from 22 s (1 face) to 91 s (13 faces) on 16 vCPUs (Intel Xeon), summing to 2.5 min.", "r²SCAN+rVV10 relaxation in a fixed cell, 4 runs (cell with vacuum): from 1.7 min (16 atoms, 54 k-points, 3 steps) to 16 min (40 atoms, 25 k-points, 7 steps) on 16 vCPUs, summing to 27 min.", "r²SCAN+rVV10 single point, 6 runs: from 33 s (8 atoms, 1,120 k-points) to 5.8 min (40 atoms, 49 k-points, cell with vacuum) on 16 vCPUs, summing to 11 min.", "r²SCAN+rVV10 single point, 2 runs (4 atoms): 86 s (2,128 k-points) and 98 s (2,058 k-points) on 4 vCPUs.", "Together these used 11 vCPU-hours.", "These runs were for 4 cuts of its faces together."]}}